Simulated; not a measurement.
{"material": "amorphous TiO₂ on Ge", "family": "amorphous insulators on silicon, germanium and other cubic channels", "design": {"channel": "Ge", "host": "Ti", "guest": null, "share": 0.2, "nitrogen": 0}, "what": "one periodic stack of amorphous TiO₂ and Ge(001), with two interfaces", "formula": "Ti42Ge88O100", "method": "A stack is periodic, with two abrupt interfaces on Ge(001), and has no native oxide, interlayer, hydrogen or fixed charge. The insulator has just enough extra anions to take the electrons of the faces' cut bonds. The insulator was melted and quenched between the faces by the learned potential PET-MAD, with every mass set to 25 u, under restraints that keep the channel whole, its back bonds free of anions, the anions apart and the film unpolarised. Then r²SCAN relaxed it for up to about eight steps at one k-point, with the channel's inner planes held, and lined up the two sides by the potentials at their atoms. The insulator's edges are medians over 6 cells of the glass alone, which PET-MAD quenched and r²SCAN relaxed. They are from PBE0 with 1/ε∞ of exact exchange, in one snapshot of PET-MAD's zero-point and 300 K vibrations. The channel's edges are HSE06's at r²SCAN's lattice, with the valence edge raised as spin–orbit coupling raises r²SCAN's. The code is our DFT code, but for the channel's lattice and spin–orbit shift and the glass's ε∞, which are VASP's.", "check_against_measurements": {"summary": "This method failed its check, against internal photoemission from one group on 12 channels and photoemission from seven groups on silicon. Between channels, a change in the insulator's conduction edge over the channel's valence edge was 0.68 eV off (root mean square), where 0.5 was allowed and predicting no change gives 0.70. A change of insulator was 0.69 eV off for electrons, against 0.64, and 0.87 for holes, against 0.92. Without silica, both were about twice as far off as predicting no change. Against internal photoemission, the conduction edges of insulators other than silica lay 0.5 eV too low on silicon, on average, and 0.5 eV too high on germanium. Barriers for holes were 0.7 eV too high on average, and Al₂O₃'s and HfO₂'s on silicon 0.9 to 2.3 eV too high. Nine of the alloy channels weren't compared, SiGe among them. The channel's gap, which the barrier for electrons subtracts, is unchecked, as are the density, the permittivity and the bonds.", "properties": {}}, "caveats": ["The potential feels no long-range field, and it sets where the ions near the interface end up, and so the interface's dipole. Melting eight pairs again in r²SCAN moved their mean barriers by up to 0.7 eV, and the standard errors leave that out.", "A stack has a gap if r²SCAN gives it over 0.3 eV at its one k-point. The others are averaged in, and the mean is unsound if they are the majority.", "By our own rule, a cell is partly crystallised if its cations' strongest Bragg peak is over half a perfect crystal's. Glassy ones have 0.15 to 0.4 of it, and some lie between.", "The hybrid's gaps of these glasses can miss those of real films by about 2 eV either way. Silica's is 9.9 eV against a measured 8.9 (Afanas'ev and Stesmans, 2000)."], "this_stack": {"electron_barrier_ev": 0.772, "hole_barrier_ev": 3.27, "r2scan_gap_at_one_k_point_ev": 0.689}, "mean_of_all_stacks": {"electron_barrier_ev": 0.962, "hole_barrier_ev": 3.081, "percent_with_a_gap": 100.0}, "partly_crystallised": false, "strongest_bragg_peak_of_the_cations": 0.218, "mean_atom_of_the_channel_faces": {"bonds_to_insulator_anions": 2.125, "bonds_to_insulator_cations": 0.0, "bonds_along_the_face": 0.0, "share_with_under_four_bonds": 0.0}, "largest_force_left_ev_angstrom": 0.14, "quench_ps": 14.1, "structure_from_learned_potential": {"lattice_angstrom": [[11.361, 0.0, 0.0], [0.0, 11.361, 0.0], [0.0, 0.0, 32.382]], "sites_fractional": [["Ge", 0.0176, 0.0297, 0.4345], ["Ge", 0.2308, 0.2318, 0.4407], ["Ge", 0.9706, 0.4816, 0.4416], ["Ge", 0.2669, 0.7707, 0.4402], ["Ge", 0.4767, 0.979, 0.4397], ["Ge", 0.7729, 0.263, 0.4393], ["Ge", 0.5172, 0.5266, 0.4388], ["Ge", 0.7221, 0.7365, 0.4395], ["Ge", 0.1227, 0.3792, 0.3983], ["Ge", 0.3725, 0.1252, 0.3965], ["Ge", 0.1247, 0.8767, 0.3961], ["Ge", 0.3748, 0.6306, 0.3952], ["Ge", 0.6253, 0.3754, 0.3984], ["Ge", 0.8772, 0.134, 0.3914], ["Ge", 0.6197, 0.8768, 0.3947], ["Ge", 0.8682, 0.6257, 0.3972], ["Ge", 0.0052, 0.2566, 0.3503], ["Ge", 0.25, 0.0001, 0.3515], ["Ge", 0.9984, 0.7491, 0.3533], ["Ge", 0.2495, 0.5011, 0.3533], ["Ge", 0.5004, 0.2507, 0.3535], ["Ge", 0.7498, 0.001, 0.352], ["Ge", 0.4993, 0.7513, 0.3504], ["Ge", 0.7477, 0.4988, 0.3522], ["Ge", 0.125, 0.125, 0.307], ["Ge", 0.375, 0.375, 0.307], ["Ge", 0.125, 0.625, 0.307], ["Ge", 0.375, 0.875, 0.307], ["Ge", 0.625, 0.125, 0.307], ["Ge", 0.875, 0.375, 0.307], ["Ge", 0.625, 0.625, 0.307], ["Ge", 0.875, 0.875, 0.307], ["Ge", 0.0, 0.0, 0.2631], ["Ge", 0.25, 0.25, 0.2631], ["Ge", 0.0, 0.5, 0.2631], ["Ge", 0.25, 0.75, 0.2631], ["Ge", 0.5, 0.0, 0.2631], ["Ge", 0.75, 0.25, 0.2631], ["Ge", 0.5, 0.5, 0.2631], ["Ge", 0.75, 0.75, 0.2631], ["Ge", 0.125, 0.375, 0.2193], ["Ge", 0.375, 0.125, 0.2193], ["Ge", 0.125, 0.875, 0.2193], ["Ge", 0.375, 0.625, 0.2193], ["Ge", 0.625, 0.375, 0.2193], ["Ge", 0.875, 0.125, 0.2193], ["Ge", 0.625, 0.875, 0.2193], ["Ge", 0.875, 0.625, 0.2193], ["Ge", 0.0, 0.25, 0.1754], ["Ge", 0.25, 0.0, 0.1754], ["Ge", 0.0, 0.75, 0.1754], ["Ge", 0.25, 0.5, 0.1754], ["Ge", 0.5, 0.25, 0.1754], ["Ge", 0.75, 0.0, 0.1754], ["Ge", 0.5, 0.75, 0.1754], ["Ge", 0.75, 0.5, 0.1754], ["Ge", 0.125, 0.125, 0.1316], ["Ge", 0.375, 0.375, 0.1316], ["Ge", 0.125, 0.625, 0.1316], ["Ge", 0.375, 0.875, 0.1316], ["Ge", 0.625, 0.125, 0.1316], ["Ge", 0.875, 0.375, 0.1316], ["Ge", 0.625, 0.625, 0.1316], ["Ge", 0.875, 0.875, 0.1316], ["Ge", 0.0051, 0.0005, 0.0861], ["Ge", 0.2503, 0.2455, 0.0881], ["Ge", 0.9998, 0.5032, 0.0867], ["Ge", 0.2474, 0.7483, 0.0859], ["Ge", 0.4972, 0.0026, 0.0873], ["Ge", 0.7529, 0.2459, 0.0863], ["Ge", 0.5053, 0.498, 0.0878], ["Ge", 0.7538, 0.7424, 0.0865], ["Ge", 0.1301, 0.3744, 0.0464], ["Ge", 0.365, 0.1184, 0.0429], ["Ge", 0.1215, 0.8718, 0.0405], ["Ge", 0.3798, 0.6208, 0.0451], ["Ge", 0.622, 0.3665, 0.0432], ["Ge", 0.8915, 0.1353, 0.041], ["Ge", 0.6203, 0.8699, 0.0469], ["Ge", 0.8661, 0.6087, 0.0395], ["Ge", 0.0036, 0.2823, 0.9936], ["Ge", 0.2526, 0.9899, 0.9949], ["Ge", 0.9718, 0.763, 0.9978], ["Ge", 0.2753, 0.4748, 0.004], ["Ge", 0.4717, 0.2586, 0.9987], ["Ge", 0.7687, 0.982, 0.0096], ["Ge", 0.4741, 0.7701, 0.0014], ["Ge", 0.7616, 0.448, 0.9916], ["Ti", 0.1567, 0.6489, 0.924], ["O", 0.4444, 0.3888, 0.863], ["O", 0.1277, 0.0843, 0.9765], ["O", 0.6778, 0.7056, 0.5988], ["O", 0.1091, 0.6673, 0.8673], ["Ti", 0.8407, 0.9221, 0.5145], ["O", 0.4081, 0.0777, 0.7723], ["O", 0.2302, 0.9444, 0.6915], ["Ti", 0.5303, 0.6681, 0.8115], ["O", 0.7075, 0.5732, 0.9654], ["Ti", 0.6224, 0.3739, 0.7667], ["O", 0.9837, 0.5046, 0.9017], ["Ti", 0.7134, 0.1916, 0.9318], ["O", 0.23, 0.4919, 0.5295], ["O", 0.2849, 0.2758, 0.4886], ["O", 0.0594, 0.3262, 0.8599], ["O", 0.2965, 0.2242, 0.8995], ["O", 0.7886, 0.3679, 0.7685], ["O", 0.3867, 0.644, 0.7157], ["O", 0.5385, 0.0281, 0.4856], ["Ti", 0.1242, 0.4507, 0.7692], ["O", 0.9337, 0.8571, 0.5521], ["Ti", 0.6201, 0.0968, 0.6918], ["Ti", 0.6044, 0.3905, 0.8575], ["O", 0.5995, 0.4933, 0.8086], ["O", 0.873, 0.3701, 0.4594], ["O", 0.148, 0.7789, 0.7793], ["O", 0.3727, 0.874, 0.4578], ["O", 0.7505, 0.0203, 0.5475], ["O", 0.6141, 0.4674, 0.71], ["O", 0.3533, 0.8814, 0.8536], ["O", 0.7165, 0.0347, 0.9597], ["O", 0.4979, 0.9428, 0.9161], ["O", 0.6694, 0.7286, 0.6833], ["O", 0.4388, 0.4802, 0.4819], ["Ti", 0.6185, 0.1308, 0.5185], ["O", 0.3675, 0.8761, 0.9895], ["O", 0.7493, 0.0273, 0.8769], ["Ti", 0.6476, 0.1194, 0.8379], ["O", 0.5379, 0.2667, 0.5149], ["O", 0.0154, 0.5499, 0.4876], ["O", 0.2424, 0.655, 0.6435], ["O", 0.2113, 0.4689, 0.8135], ["O", 0.1049, 0.1587, 0.658], ["O", 0.9388, 0.9298, 0.752], ["O", 0.9425, 0.9866, 0.479], ["Ti", 0.4212, 0.8006, 0.8996], ["O", 0.5152, 0.7221, 0.9504], ["O", 0.7337, 0.1712, 0.48], ["O", 0.7159, 0.0555, 0.7926], ["O", 0.7003, 0.2314, 0.5688], ["Ti", 0.563, 0.6259, 0.7055], ["O", 0.8143, 0.3381, 0.6657], ["O", 0.4889, 0.6205, 0.6468], ["O", 0.6602, 0.9596, 0.6313], ["O", 0.8462, 0.8622, 0.9827], ["O", 0.6268, 0.2676, 0.8114], ["Ti", 0.1922, 0.2892, 0.6879], ["O", 0.9643, 0.9219, 0.8346], ["O", 0.4199, 0.3716, 0.5695], ["O", 0.5359, 0.0689, 0.573], ["O", 0.9064, 0.3983, 0.9741], ["Ti", 0.4335, 0.0857, 0.9117], ["O", 0.2768, 0.4095, 0.6652], ["O", 0.4223, 0.8556, 0.6129], ["O", 0.1345, 0.0496, 0.7906], ["O", 0.441, 0.6359, 0.5714], ["O", 0.699, 0.3187, 0.9624], ["Ti", 0.3807, 0.7027, 0.6163], ["Ti", 0.5818, 0.5789, 0.593], ["Ti", 0.4353, 0.939, 0.8114], ["O", 0.7304, 0.9972, 0.7112], ["O", 0.4796, 0.0139, 0.6859], ["Ti", 0.9242, 0.0455, 0.8664], ["O", 0.3717, 0.3687, 0.9799], ["O", 0.3587, 0.8672, 0.7582], ["O", 0.1242, 0.1259, 0.4556], ["Ti", 0.1319, 0.6112, 0.52], ["O", 0.5854, 0.6665, 0.758], ["O", 0.0452, 0.3467, 0.69], ["Ti", 0.6613, 0.3457, 0.6691], ["Ti", 0.056, 0.9088, 0.789], ["O", 0.6208, 0.6302, 0.4582], ["O", 0.7396, 0.7648, 0.9087], ["O", 0.3255, 0.0719, 0.6223], ["O", 0.6295, 0.4903, 0.5491], ["O", 0.9891, 0.495, 0.803], ["O", 0.8646, 0.1312, 0.6288], ["O", 0.1774, 0.5805, 0.7328], ["O", 0.2195, 0.4794, 0.8905], ["Ti", 0.3423, 0.2358, 0.7661], ["Ti", 0.0835, 0.5206, 0.8546], ["O", 0.8642, 0.2028, 0.9152], ["O", 0.2967, 0.1628, 0.7126], ["Ti", 0.2726, 0.5595, 0.6859], ["Ti", 0.7831, 0.9144, 0.9218], ["Ti", 0.7279, 0.8055, 0.6387], ["O", 0.4566, 0.336, 0.7633], ["O", 0.6071, 0.4239, 0.6229], ["Ti", 0.5797, 0.3468, 0.5644], ["O", 0.3746, 0.6573, 0.8021], ["O", 0.6325, 0.234, 0.8848], ["Ti", 0.4753, 0.0049, 0.6172], ["Ti", 0.9469, 0.3513, 0.9002], ["O", 0.2065, 0.7164, 0.4863], ["O", 0.1958, 0.5528, 0.9676], ["O", 0.7646, 0.809, 0.485], ["Ti", 0.2867, 0.7173, 0.7611], ["O", 0.0826, 0.6773, 0.5691], ["O", 0.2291, 0.346, 0.7418], ["O", 0.828, 0.369, 0.8571], ["O", 0.2595, 0.2425, 0.8177], ["Ti", 0.01, 0.801, 0.5956], ["O", 0.2977, 0.036, 0.9379], ["O", 0.0711, 0.2781, 0.9426], ["O", 0.0416, 0.7325, 0.9508], ["O", 0.9197, 0.1633, 0.8219], ["O", 0.6498, 0.5042, 0.8913], ["O", 0.1127, 0.9145, 0.6126], ["Ti", 0.8289, 0.0445, 0.7511], ["Ti", 0.1886, 0.0223, 0.644], ["O", 0.6285, 0.1843, 0.6441], ["Ti", 0.0977, 0.1868, 0.819], ["O", 0.0845, 0.1018, 0.8765], ["Ti", 0.3516, 0.0058, 0.7214], ["Ti", 0.2906, 0.3604, 0.8639], ["O", 0.9296, 0.9488, 0.9135], ["Ti", 0.8978, 0.3459, 0.8072], ["O", 0.6271, 0.2368, 0.7191], ["O", 0.899, 0.1618, 0.72], ["Ti", 0.9375, 0.2265, 0.6721], ["Ti", 0.7323, 0.1, 0.6005], ["Ti", 0.3544, 0.3942, 0.5185], ["O", 0.0469, 0.2951, 0.7797], ["O", 0.4982, 0.0677, 0.8482], ["O", 0.8868, 0.7934, 0.6332], ["O", 0.5508, 0.835, 0.81], ["O", 0.52, 0.6909, 0.873], ["O", 0.5088, 0.1729, 0.9524], ["Ti", 0.1654, 0.1469, 0.9243], ["O", 0.2867, 0.7407, 0.9197], ["Ti", 0.6404, 0.6438, 0.9205]]}, "structure_after_r2scan": {"lattice_angstrom": [[11.361, 0.0, 0.0], [0.0, 11.361, 0.0], [0.0, 0.0, 32.382]], "sites_fractional": [["Ge", 0.0204, 0.026, 0.4322], ["Ge", 0.2301, 0.2263, 0.4389], ["Ge", 0.9717, 0.4774, 0.4397], ["Ge", 0.2686, 0.7667, 0.4388], ["Ge", 0.4759, 0.9729, 0.4369], ["Ge", 0.7768, 0.2605, 0.4362], ["Ge", 0.5173, 0.5216, 0.4368], ["Ge", 0.7214, 0.7287, 0.4366], ["Ge", 0.1245, 0.3762, 0.398], ["Ge", 0.3726, 0.1219, 0.3958], ["Ge", 0.1259, 0.8722, 0.3954], ["Ge", 0.3754, 0.627, 0.3944], ["Ge", 0.6248, 0.371, 0.3978], ["Ge", 0.8796, 0.1299, 0.3898], ["Ge", 0.6207, 0.8729, 0.3937], ["Ge", 0.8702, 0.6218, 0.3962], ["Ge", 0.0058, 0.256, 0.3493], ["Ge", 0.2492, 0.9982, 0.3507], ["Ge", 0.998, 0.7477, 0.3521], ["Ge", 0.2488, 0.4997, 0.352], ["Ge", 0.4993, 0.2486, 0.3523], ["Ge", 0.749, 0.9992, 0.3507], ["Ge", 0.4985, 0.7495, 0.3494], ["Ge", 0.7469, 0.4967, 0.3514], ["Ge", 0.125, 0.125, 0.307], ["Ge", 0.375, 0.375, 0.307], ["Ge", 0.125, 0.625, 0.307], ["Ge", 0.375, 0.875, 0.307], ["Ge", 0.625, 0.125, 0.307], ["Ge", 0.875, 0.375, 0.307], ["Ge", 0.625, 0.625, 0.307], ["Ge", 0.875, 0.875, 0.307], ["Ge", 0.0, 0.0, 0.2631], ["Ge", 0.25, 0.25, 0.2631], ["Ge", 0.0, 0.5, 0.2631], ["Ge", 0.25, 0.75, 0.2631], ["Ge", 0.5, 0.0, 0.2631], ["Ge", 0.75, 0.25, 0.2631], ["Ge", 0.5, 0.5, 0.2631], ["Ge", 0.75, 0.75, 0.2631], ["Ge", 0.125, 0.375, 0.2193], ["Ge", 0.375, 0.125, 0.2193], ["Ge", 0.125, 0.875, 0.2193], ["Ge", 0.375, 0.625, 0.2193], ["Ge", 0.625, 0.375, 0.2193], ["Ge", 0.875, 0.125, 0.2193], ["Ge", 0.625, 0.875, 0.2193], ["Ge", 0.875, 0.625, 0.2193], ["Ge", 0.0, 0.25, 0.1754], ["Ge", 0.25, 0.0, 0.1754], ["Ge", 0.0, 0.75, 0.1754], ["Ge", 0.25, 0.5, 0.1754], ["Ge", 0.5, 0.25, 0.1754], ["Ge", 0.75, 0.0, 0.1754], ["Ge", 0.5, 0.75, 0.1754], ["Ge", 0.75, 0.5, 0.1754], ["Ge", 0.125, 0.125, 0.1316], ["Ge", 0.375, 0.375, 0.1316], ["Ge", 0.125, 0.625, 0.1316], ["Ge", 0.375, 0.875, 0.1316], ["Ge", 0.625, 0.125, 0.1316], ["Ge", 0.875, 0.375, 0.1316], ["Ge", 0.625, 0.625, 0.1316], ["Ge", 0.875, 0.875, 0.1316], ["Ge", 0.0019, 0.0024, 0.0875], ["Ge", 0.2473, 0.2513, 0.0887], ["Ge", 0.9982, 0.5053, 0.0864], ["Ge", 0.2481, 0.7485, 0.0869], ["Ge", 0.4972, 0.0026, 0.0881], ["Ge", 0.7521, 0.2479, 0.0868], ["Ge", 0.505, 0.5001, 0.0878], ["Ge", 0.7515, 0.7434, 0.086], ["Ge", 0.1322, 0.3828, 0.0444], ["Ge", 0.3651, 0.1237, 0.0455], ["Ge", 0.121, 0.8752, 0.0438], ["Ge", 0.3826, 0.6264, 0.0439], ["Ge", 0.6284, 0.3741, 0.0435], ["Ge", 0.8893, 0.1356, 0.0407], ["Ge", 0.6191, 0.8726, 0.0451], ["Ge", 0.8656, 0.6113, 0.0384], ["Ge", 0.0027, 0.2845, 0.9951], ["Ge", 0.2548, 0.9889, 0.9995], ["Ge", 0.9732, 0.7694, 0.0017], ["Ge", 0.2805, 0.483, 0.0014], ["Ge", 0.4754, 0.2671, 0.0046], ["Ge", 0.7668, 0.9852, 0.0085], ["Ge", 0.475, 0.7754, 0.9987], ["Ge", 0.7629, 0.4569, 0.9906], ["Ti", 0.1666, 0.6776, 0.9263], ["O", 0.4674, 0.3704, 0.8607], ["O", 0.1313, 0.0212, 0.9626], ["O", 0.6851, 0.6948, 0.5957], ["O", 0.1354, 0.6424, 0.8724], ["Ti", 0.8452, 0.9094, 0.5109], ["O", 0.4053, 0.0578, 0.7664], ["O", 0.2303, 0.9334, 0.6873], ["Ti", 0.5445, 0.6528, 0.8096], ["O", 0.6978, 0.577, 0.9631], ["Ti", 0.6362, 0.3538, 0.7648], ["O", 0.9855, 0.4864, 0.9004], ["Ti", 0.7086, 0.1973, 0.9342], ["O", 0.2306, 0.4841, 0.528], ["O", 0.2884, 0.2696, 0.4867], ["O", 0.0515, 0.309, 0.8592], ["O", 0.3151, 0.1952, 0.8916], ["O", 0.8061, 0.3571, 0.7665], ["O", 0.3967, 0.6132, 0.7137], ["O", 0.544, 0.0209, 0.4823], ["Ti", 0.1359, 0.4386, 0.7705], ["O", 0.937, 0.8411, 0.5488], ["Ti", 0.6316, 0.0787, 0.687], ["Ti", 0.6303, 0.3802, 0.8558], ["O", 0.614, 0.4727, 0.8059], ["O", 0.873, 0.3677, 0.4578], ["O", 0.169, 0.7656, 0.7772], ["O", 0.3714, 0.8717, 0.4569], ["O", 0.7555, 0.0102, 0.5434], ["O", 0.625, 0.4456, 0.7072], ["O", 0.3682, 0.8708, 0.8432], ["O", 0.7199, 0.0316, 0.957], ["O", 0.48, 0.9638, 0.9103], ["O", 0.6795, 0.7104, 0.6806], ["O", 0.4398, 0.4751, 0.4806], ["Ti", 0.6277, 0.1215, 0.5139], ["O", 0.3618, 0.8771, 0.9894], ["O", 0.7734, 0.0066, 0.8727], ["Ti", 0.6775, 0.1012, 0.8331], ["O", 0.5465, 0.2593, 0.5104], ["O", 0.0162, 0.5453, 0.4862], ["O", 0.2514, 0.641, 0.6441], ["O", 0.2285, 0.4489, 0.8135], ["O", 0.1105, 0.1464, 0.653], ["O", 0.954, 0.8997, 0.7467], ["O", 0.9449, 0.9765, 0.4763], ["Ti", 0.4259, 0.8141, 0.8946], ["O", 0.5144, 0.736, 0.9466], ["O", 0.7424, 0.1643, 0.4769], ["O", 0.7502, 0.0418, 0.7869], ["O", 0.7033, 0.2195, 0.5658], ["Ti", 0.5739, 0.604, 0.7025], ["O", 0.8225, 0.3226, 0.662], ["O", 0.4984, 0.6082, 0.644], ["O", 0.6652, 0.9472, 0.6273], ["O", 0.8515, 0.8669, 0.9835], ["O", 0.6484, 0.2514, 0.8091], ["Ti", 0.1964, 0.2748, 0.6847], ["O", 0.9842, 0.8927, 0.8318], ["O", 0.4271, 0.3615, 0.5666], ["O", 0.5415, 0.0564, 0.5694], ["O", 0.9101, 0.3975, 0.9745], ["Ti", 0.439, 0.1142, 0.9193], ["O", 0.2801, 0.3931, 0.6611], ["O", 0.4308, 0.8393, 0.6112], ["O", 0.1371, 0.0355, 0.7861], ["O", 0.447, 0.6212, 0.5693], ["O", 0.7027, 0.3383, 0.9565], ["Ti", 0.3875, 0.6869, 0.6146], ["Ti", 0.5899, 0.5672, 0.5901], ["Ti", 0.4561, 0.9207, 0.8021], ["O", 0.7376, 0.9695, 0.7048], ["O", 0.4872, 0.0028, 0.6809], ["Ti", 0.9449, 0.016, 0.8632], ["O", 0.3776, 0.3723, 0.9813], ["O", 0.3792, 0.8453, 0.7487], ["O", 0.1224, 0.1235, 0.4551], ["Ti", 0.1335, 0.6038, 0.518], ["O", 0.5938, 0.6393, 0.7548], ["O", 0.0492, 0.3304, 0.687], ["Ti", 0.6696, 0.329, 0.665], ["Ti", 0.0692, 0.8887, 0.7845], ["O", 0.6201, 0.6247, 0.4563], ["O", 0.7435, 0.766, 0.9082], ["O", 0.3316, 0.057, 0.6185], ["O", 0.6382, 0.4812, 0.5458], ["O", 0.0047, 0.4813, 0.8058], ["O", 0.8705, 0.1152, 0.6242], ["O", 0.185, 0.5661, 0.7331], ["O", 0.2313, 0.4269, 0.8897], ["Ti", 0.3477, 0.2192, 0.7612], ["Ti", 0.103, 0.4917, 0.8602], ["O", 0.8622, 0.1977, 0.9188], ["O", 0.3022, 0.1501, 0.7077], ["Ti", 0.2749, 0.5392, 0.6849], ["Ti", 0.7969, 0.9106, 0.9219], ["Ti", 0.7337, 0.7922, 0.6366], ["O", 0.4698, 0.3112, 0.7613], ["O", 0.6155, 0.4119, 0.6198], ["Ti", 0.5853, 0.3368, 0.5594], ["O", 0.3887, 0.6407, 0.7994], ["O", 0.6317, 0.2088, 0.8845], ["Ti", 0.4816, 0.9909, 0.6132], ["Ti", 0.9394, 0.3347, 0.8983], ["O", 0.2086, 0.7091, 0.4849], ["O", 0.2259, 0.563, 0.959], ["O", 0.7657, 0.7996, 0.4826], ["Ti", 0.3044, 0.6998, 0.7576], ["O", 0.0876, 0.6646, 0.5688], ["O", 0.2356, 0.334, 0.7388], ["O", 0.8221, 0.3539, 0.8556], ["O", 0.2671, 0.223, 0.8131], ["Ti", 0.0131, 0.7885, 0.5927], ["O", 0.321, 0.0917, 0.9557], ["O", 0.0785, 0.2546, 0.9463], ["O", 0.0421, 0.7352, 0.9545], ["O", 0.9343, 0.1464, 0.8235], ["O", 0.6572, 0.5083, 0.8861], ["O", 0.1178, 0.9026, 0.6077], ["Ti", 0.8435, 0.0146, 0.7425], ["Ti", 0.193, 0.0098, 0.6391], ["O", 0.6354, 0.1705, 0.6402], ["Ti", 0.1034, 0.1664, 0.8169], ["O", 0.1014, 0.0854, 0.8745], ["Ti", 0.3571, 0.9899, 0.7151], ["Ti", 0.3158, 0.3355, 0.8572], ["O", 0.9466, 0.935, 0.9126], ["Ti", 0.9108, 0.3365, 0.8061], ["O", 0.6422, 0.2151, 0.7157], ["O", 0.9113, 0.1371, 0.714], ["Ti", 0.9456, 0.2103, 0.667], ["Ti", 0.7374, 0.0861, 0.5959], ["Ti", 0.3555, 0.3882, 0.5163], ["O", 0.0546, 0.2831, 0.7787], ["O", 0.5392, 0.0363, 0.8317], ["O", 0.8918, 0.782, 0.6315], ["O", 0.5711, 0.8106, 0.8026], ["O", 0.5238, 0.6926, 0.8708], ["O", 0.5315, 0.1853, 0.9601], ["Ti", 0.1703, 0.1318, 0.9252], ["O", 0.2864, 0.7813, 0.917], ["Ti", 0.6386, 0.6471, 0.9172]]}, "definitions": "The barrier for holes is the channel's valence edge less the insulator's, and that for electrons is the insulator's conduction edge less the channel's. By our own rule, the glass's valence edge passes over one filled level for every 20 anions, which in oxides usually puts it 0.2 to 0.7 eV under the highest, and with nitrogen can put it further. Its conduction edge passes over up to as many empty levels that are spread over fewer than ten atoms.", "run_times": ["r²SCAN and HSE06 on the channel's crystal in our DFT code (8 atoms): 44 s on 16 vCPUs (Intel Xeon).", "melt, quench and vibrations of the glass with PET-MAD, 6 runs (105 atoms): 1,273 to 3,228 s each on 4 vCPUs (AMD EPYC, Intel Xeon).", "r²SCAN relaxation of the glass in our DFT code, 6 runs (105 atoms): 143 to 1,404 s each on 16 vCPUs (AMD EPYC, Intel Xeon).", "levels of the glass in our DFT code, once with HSE06 and twice with dielectric-dependent PBE0, 6 runs (105 atoms): 282 to 732 s each on 16 vCPUs (AMD EPYC).", "melt and quench of the insulator on the channel with PET-MAD, 10 runs (230 atoms): 546 to 1,151 s each on 16 vCPUs (AMD EPYC, Intel Xeon).", "r²SCAN relaxation of the stack in our DFT code, 10 runs (230 atoms): 224 to 449 s each on 16 vCPUs (AMD EPYC, Intel Xeon)."]}